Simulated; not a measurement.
{"formula": "K2UB2O7", "space_group": "C2/c", "property": "Bader charges", "method": {"name": "r²SCAN, with Bader's analysis of the density", "program": "our DFT code", "known_error": "In our tests on over 100 crystals, our DFT code's and VASP's mean charges of an element differed by 0.01 e in the median, and by about 0.3 e at most, in perchlorates, where our DFT code's match a calculation with all the electrons."}, "notes": ["Sites are numbered by element in the order of the structure's list, and are given only where an element's atoms differ by 0.05 e or more.", "A Bader charge is not an oxidation state: in a salt it's usually smaller, and in an alloy it also counts how the atoms share the space.", "Our own script averages the atoms' charges, and gives any maximum of the density on a bond between two like atoms of a non-metal or metalloid to those atoms.", "The values leave out spin–orbit coupling.", "The remaining notes are on the crystal's structure and ground state.", "Where empty 5f levels set the gap, that in r²SCAN can be far narrower than a hybrid functional's, and we haven't tested it against measurement.", "With spin–orbit coupling a gap in r²SCAN is usually too narrow, so it needn't be nearer the real one than the gap without."], "values": {"mean_charges_e": {"K": 0.88, "U": 3.07, "B": 2.42, "O": -1.38}, "charges_of_unlike_sites_e": {"O1": -1.65, "O2": -1.49, "O3": -1.48, "O4": -1.03}, "mean_basin_volumes_Å3": {"K": 19.6, "U": 14.7, "B": 1.7, "O": 17.1}}, "structure": {"cell": {"a": 12.169, "b": 5.169, "c": 12.236, "beta": 112.71}, "sites": [["K", "8f", 0.1026, 0.2243, 0.6585], ["U", "4c", 0.25, 0.25, 0], ["B", "8f", 0.0777, 0.2511, 0.3578], ["O", "4e", 0, 0.1452, 0.25], ["O", "8f", 0.1063, 0.4949, 0.8681], ["O", "8f", 0.1211, 0.0787, 0.4492], ["O", "8f", 0.2003, 0.3273, 0.1209]], "relaxed_in": "r²SCAN", "starting_structure": "a calculated one from the Open Quantum Materials Database"}, "ground_state": {"method": "r²SCAN", "program": "our DFT code", "energy_above_hull_meV_per_atom": 0, "magnetic_order": "none"}, "run_times": {"this_property": ["Our DFT code, r²SCAN single point with Bader charges (24 atoms, 120 k-points): 18 s on 16 vCPUs (Intel Xeon)."]}}